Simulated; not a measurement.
{"formula": "CsKPdBr4", "space_group": "Pmmm", "property": "Bader charges", "method": {"name": "r²SCAN+rVV10, with Bader's analysis of the density", "program": "our DFT code", "known_error": "In our tests on over 100 crystals, our DFT code's and VASP's mean charges of an element differed by 0.01 e in the median, and by about 0.3 e at most, in perchlorates, where our DFT code's match a calculation with all the electrons."}, "notes": ["A Bader charge is not an oxidation state: in a salt it's usually smaller, and in an alloy it also counts how the atoms share the space.", "Our own script averages the atoms' charges, and gives any maximum of the density on a bond between two like atoms of a non-metal or metalloid to those atoms.", "The remaining notes are on the crystal's structure and ground state.", "In our tests on compounds of Rh, Ir, Pd, Pt or Au with oxygen or a halogen, the gap in r²SCAN+rVV10 was typically 30 to 50% narrower than HSE06's, which may itself be too wide."], "structure": {"cell": {"a": 4.421, "b": 7.337, "c": 7.926}, "sites": [["Cs", "1a", 0, 0, 0], ["K", "1g", 0, 0.5, 0.5], ["Pd", "1d", 0.5, 0, 0.5], ["Br", "4v", 0.5, 0.2399, 0.2835]], "relaxed_in": "r²SCAN+rVV10", "starting_structure": "a calculated one from the Open Quantum Materials Database"}, "values": {"mean_charges_e": {"Cs": 0.84, "K": 0.85, "Pd": 0.45, "Br": -0.54}, "mean_basin_volumes_Å3": {"Cs": 37.0, "K": 21.7, "Pd": 24.0, "Br": 38.1}}, "ground_state": {"method": "r²SCAN+rVV10", "program": "our DFT code", "energy_above_hull_meV_per_atom": 26, "magnetic_order": "none"}, "notes_on_the_results": {"notes": ["The basins leave out 9% of the cell, where the density is under 0.001 electrons per bohr³."]}, "run_times": {"this_property": ["Our DFT code, r²SCAN+rVV10 single point with Bader charges (7 atoms, 160 k-points): 34 s on 4 vCPUs (Intel Xeon)."]}}